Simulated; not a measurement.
{"formula": "Pb2GdTaO6", "space_group": "C2/m", "property": "relaxed structure and formation energy", "method": {"name": "r²SCAN", "program": "dft", "known_error": "On oxides and halides in our tests, it missed measured formation enthalpies by 0.07 eV per atom and volumes by 1% on average. Its competing phases and elements may have used any of our builds. Put on one zero, their energies agreed within 0.13 meV per atom in nine of ten, but about one magnetic run in fifty ended in another state."}, "notes": ["A learned potential took the relaxation's first steps, and DFT finished it. No distortion of lower symmetry was looked for, except any that an order of spins or orbitals brings, so the crystal may be unstable against one.", "The values with spin–orbit coupling rest on a further run, with no atom moved and the spins started along c. All the others leave it out. In our tests on four compounds of Pb, formation energies lay 0.12 eV per atom below measured enthalpies on average without the coupling, and 0.03 below with it.", "The hull is built from a list of measured and predicted phases of these elements, in the same method. Most of those were relaxed by a learned potential and then loosely by DFT, which in a few left the potential's cell as it was.", "In our tests the cohesive energies of 22 transition metals missed by 0.4 eV per atom on average, and a compound carries its elements' errors in proportion.", "Without spin–orbit coupling, which lowers free atoms of Tl, Pb, Bi and Po, the cohesive energy is too high.", "A label such as O1 counts that element's sites, in the structure's order.", "Our list of phases has no other structure of this formula, so none was compared.", "The gap in r²SCAN is typically 20 to 30% too narrow, by our tests.", "With spin–orbit coupling a gap in r²SCAN is usually too narrow, so it needn't be nearer the real one than the gap without.", "r²SCAN can choose the wrong magnetic order, or give one to a crystal that really has none."], "caution": "Some of these results are doubtful; see the notes after them.", "values": {"formation_energy_eV_per_atom": -2.537, "energy_above_hull_meV_per_atom": 69, "cohesive_energy_eV_per_atom": 6.0, "band_gap_eV": 2.37, "gap_is_direct": false, "least_direct_gap_eV": 2.54, "density_g_per_cm3": 9.61, "volume_Å3_per_atom": 14.66, "magnetic_order": "ferromagnetic", "kind_of_order_is_decided_in_this_method": false, "net_moment_μB_per_formula_unit": 7.0, "formation_energy_with_spin_orbit_eV_per_atom": -2.471, "band_gap_with_spin_orbit_eV": 2.08, "dimensions_of_bonding": 3, "is_polar": false, "nearest_neighbours_Å": {"Ta–O": 1.98, "Gd–O": 2.29, "Pb–O": 2.53}, "neighbours": {"Pb": "7 O (5 at 2.53 to 2.69 and 2 at 3.02 Å) [3 more O at 3.26 to 3.35 Å]", "Gd": "6 O (2 at 2.29 and 4 at 2.30 Å) [GdO₆ octahedron, angles 84 to 96°]", "Ta": "6 O (2 at 1.98 and 4 at 2.01 Å) [TaO₆ octahedron]", "O1": "1 Ta at 1.98 Å, 1 Gd at 2.29 Å and 3 Pb (1 at 2.69 and 2 at 3.02 Å)", "O2": "1 Ta at 2.01 Å, 1 Gd at 2.30 Å and 2 Pb at 2.53 and 2.59 Å"}, "shortest_distances_of_other_pairs_Å": {"Pb–Ta": 3.48, "Pb–Gd": 3.55, "Pb–Pb": 3.97}, "lowest_mixture_of_other_formulas": [{"formula": "GdTaO4", "space_group": "P2/c", "share_of_atoms": 0.6, "formation_energy_eV_per_atom": -3.512, "structure_is_from": "the Materials Project"}, {"formula": "PbO", "space_group": "P4/nmm", "share_of_atoms": 0.4, "formation_energy_eV_per_atom": -1.248, "structure_is_from": "the Materials Project"}], "energy_above_that_mixture_meV_per_atom": 69}, "structure": {"cell": {"a": 10.061, "b": 5.882, "c": 6.027, "beta": 124.7}, "sites": [["Pb", "4i", 0.2446, 0, 0.716], ["Gd", "2a", 0, 0, 0], ["Ta", "2d", 0, 0.5, 0.5], ["O", "4i", 0.2714, 0, 0.187], ["O", "8j", 0.0557, 0.2607, 0.3273]], "relaxed_in": "r²SCAN", "before_relaxation": {"source": "a calculated one from the Open Quantum Materials Database", "space_group": "C2/m", "cell": {"a": 10.097, "b": 5.894, "c": 5.981, "beta": 125.03}, "sites": [["Pb", "4i", 0.2466, 0, 0.7246], ["Gd", "2a", 0, 0, 0], ["Ta", "2d", 0, 0.5, 0.5], ["O", "4i", 0.2692, 0, 0.1793], ["O", "8j", 0.0537, 0.2611, 0.3231]]}}, "notes_on_the_results": {"notes": ["The lowest orders that were compared lie within 1 meV per magnetic atom of each other, so in this method the crystal would order only below about 10 K, if at all, unless other pairs of spins couple more strongly.", "Through its 7 O, Pb shares edges with 4 Pb, 3 Gd and 3 Ta, and corners with 2 Pb, 1 Gd and 1 Ta. Through its 6 O, Gd shares edges with 6 Pb, and corners with 2 Pb and 6 Ta. Through its 6 O, Ta shares edges with 6 Pb, and corners with 2 Pb and 6 Gd.", "The formation energy is relative to fcc Pb, ferromagnetic hcp Gd, bcc Ta and O₂ molecules.", "The magnetic order is undecided, since the lowest states are too close to rank with confidence.", "The band gap is indirect, from the zone-boundary point k = (0.5, 0.5, −0.5) to the zone-boundary point k = (1, 0, 0). Both edges of the gap belong to the majority spin. The least direct gap within one spin lies at the zone-boundary point k = (1, 0, 0). Here k is in the reciprocal axes of the conventional cell."]}, "run_times": {"relaxation_and_ground_state": ["The learned potential PET-OMat, first guess at the structure, which DFT may not use (10 atoms): 12 s on 4 vCPUs (Intel Xeon).", "r²SCAN single point, 9 runs (spin-polarised): from 7 s (10 atoms, 48 k-points, light settings) to 16 s (20 atoms, 24 k-points, light settings) on 4 vCPUs (Intel Xeon), summing to 1.8 min.", "r²SCAN single point, 3 runs (spin-polarised): from 8 s (10 atoms, 288 k-points) to 25 s (20 atoms, 147 k-points) on 16 vCPUs (Intel Xeon), summing to 52 s.", "r²SCAN relaxation (10 atoms, 4×4×4 k-mesh, spin-polarised, 6 steps): 9 s on 16 vCPUs (Intel Xeon).", "r²SCAN single point with band energies, 3 runs (10 atoms, 294 k-points, spin-polarised): from 10 s (bands at 31 k-points) to 15 s (bands at 136 k-points) on 16 vCPUs (Intel Xeon), summing to 35 s.", "r²SCAN single point with band energies (10 atoms, 48 k-points, bands at 14 k-points, spin-polarised): 23 s on 4 vCPUs (Intel Xeon).", "r²SCAN+SOC single point with band energies, 2 runs (10 atoms, 48 k-points): 14 s (bands at 14 k-points) and 14 s (with a search for the band edges over many further k-points) on 16 vCPUs (Intel Xeon).", "Together these used 43 vCPU-minutes."]}}